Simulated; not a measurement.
{"formula": "FeNiAs4", "space_group": "P2/m", "property": "plasma frequency and Fermi velocity", "method": {"name": "r²SCAN", "program": "The DFT code and BoltzTraP2 26.3.1", "known_error": "In our tests on 28 metals, its plasma frequencies missed the measured ones by 13% in the median and were mostly too high, most of all in the magnets Fe and FeSn, at 1.7 and 2.6 times the measured."}, "notes": ["BoltzTraP2 interpolated the bands from 296 irreducible k-points. The sums over the Fermi surface are at 300 K, without spin–orbit coupling. The plasma frequency is Drude's, unscreened. All electrons are taken to have one mean free path λ, which isn't calculated. Correlations that make electrons heavier are left out.", "These are the figures of the magnetic order that is given, and can change much with that order.", "The remaining notes are on the crystal's structure and ground state.", "r²SCAN can give a metal moments that are too large, or that the real one lacks, and can choose the wrong order."], "values": {"plasma_frequency_eV": 3.03, "rms_fermi_velocity_1e5_m_per_s": 5.55, "resistivity_times_mean_free_path_1e-16_ohm_m2": 31.4, "lowest_plasma_frequency_eV": 1.35, "highest_plasma_frequency_eV": 4.66, "resistivity_times_mean_free_path_along_best_axis_1e-16_ohm_m2": 14.1, "resistivity_times_mean_free_path_along_worst_axis_1e-16_ohm_m2": 120}, "structure": {"cell": {"a": 5.076, "b": 3.156, "c": 5.892, "beta": 90.17}, "sites": [["Fe", "1a", 0, 0, 0], ["Ni", "1h", 0.5, 0.5, 0.5], ["As", "2m", 0.1842, 0, 0.3631], ["As", "2n", 0.3111, 0.5, 0.8692]], "relaxed_in": "r²SCAN", "starting_structure": "a calculated one from the Materials Project"}, "ground_state": {"method": "r²SCAN", "program": "dft", "energy_above_hull_meV_per_atom": 0, "magnetic_order": "antiferromagnetic"}, "notes_on_the_results": {"notes": ["The plasma frequency is 4.66 eV along b, 1.97 at 23° from [101] and 1.35 at 15° from [10−1], with a root mean square of 3.03. On their own k-mesh, these sums have 0.18 states per eV and atom at the Fermi level.", "The resistivity times λ is 14.1 × 10⁻¹⁶ Ω m² along b, 60.9 at 19° from [101] and 120 at 11° from [10−1], with a harmonic mean of 31.4."]}, "run_times": {"this_property": ["r²SCAN single point with band energies, 3 runs (12 atoms, 480 k-points, spin-polarised): from 46 s (bands at 110 k-points) to 70 s (bands at 320 k-points) on 16 vCPUs (AMD EPYC), summing to 3.0 min.", "BoltzTraP2, band interpolation and Boltzmann transport, 2 runs (12 atoms, 12 bands): 6 s (296 irreducible k-points) and 7 s (110 irreducible k-points) on 4 vCPUs (Intel Xeon).", "Together these used 48 vCPU-minutes."]}}